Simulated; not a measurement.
{"formula": "AgF", "space_group": "P6_3/mmc", "property": "orbital make-up of the electronic states", "method": {"name": "r²SCAN, with Löwdin's projections of the states", "program": "our DFT code", "known_error": "In our tests on 61 crystals, our DFT code and VASP agreed within 0.05 eV on a centre and 1 point on a share nine times in ten, but another choice of orbitals often changes a share by 10 to 60% of itself, and typically moves a centre by 0.1 eV, or by 0.3 for an early metal's d and 0.7 for a metal's p."}, "notes": ["Our DFT code projects the states on free atoms' orbitals, made orthogonal by Löwdin's method, and our own script averages over energy, so counts and shares are approximate.", "A shell's centre is the mean energy of the middle 80% of its filled states, over all its element's atoms, and its marks are the means around their 10% and 90% points. Its count includes its share of the bonds, so a formally empty shell has one too.", "What a shell has below the lowest energy that is counted, as in the 2s bands of N, O and F, is left out, so its count can be short.", "Energies are from the valence-band top, and states are counted down to −12 eV. A shell may have gaps between its marks, so its centre is a mean and needn't be a level. Weight in a distant band can pull a mark far out, and the centre too.", "The shares of the highest filled and the lowest empty state are means over any states that are degenerate with them. Those within 0.3 eV can differ, since a flatter band nearby can outweigh that state.", "The remaining notes are on the crystal's structure and ground state.", "r²SCAN puts Cu's and Ag's filled d levels too high, so such a compound's gap is typically 1 to 2 eV too narrow, and can close."], "caution": "Some of these results are doubtful; see the notes after them.", "structure": {"cell": {"a": 3.155, "c": 6.577}, "sites": [["Ag", "2c", "1/3", "2/3", 0.25], ["F", "2a", 0, 0, 0]], "relaxed_in": "r²SCAN", "starting_structure": "a calculated one from the Materials Cloud three-dimensional crystals database, as copied in the data set Massive Atomic Diversity"}, "values": {"filled_shells": {"Ag 4d": {"electrons_per_atom": 9.9, "centre_eV": -1.35, "lower_mark_eV": -3.4, "upper_mark_eV": -0.5}, "F 2p": {"electrons_per_atom": 5.7, "centre_eV": -3.8, "lower_mark_eV": -4.9, "upper_mark_eV": -0.7}}, "shares_within_0.3_eV_of_the_valence_band_top_percent": {"Ag 4d": 69, "F 2p": 30, "the rest": 1}, "shares_within_0.3_eV_of_the_conduction_band_bottom_percent": {"Ag 4d": 10, "F 2p": 4, "the rest": 86}, "shares_of_the_highest_filled_state_percent": {"Ag 4d": 65, "F 2p": 34}, "shares_of_the_lowest_empty_state_percent": {"Ag 4d": 11, "the rest": 89}}, "ground_state": {"method": "r²SCAN", "program": "our DFT code", "energy_above_hull_meV_per_atom": 0, "magnetic_order": "none"}, "notes_on_the_results": {"notes": ["The rest of the states lies in shells that aren't named, such as most elements' outer s, or in no orbital, as between the atoms. At the conduction-band bottom it is so large that the named shells are a poor description. Most metals' empty p shells aren't projected on, so their neighbours' counts and shares take in part of that weight."]}, "run_times": {"this_property": ["Our DFT code, r²SCAN single point with density of states (4 atoms, 605 k-points, 3,600-point k-mesh for the density of states): 5 s on 4 vCPUs (AMD EPYC)."]}}